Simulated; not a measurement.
{"material": "amorphous SiO₂/largely crystalline HfO₂ with an oxide layer of 75% Zr and 25% Ta", "family": "dipole layers between amorphous silica and largely crystalline hafnia", "design": {"dopant": "Zr", "codopant": "Ta", "share": 25}, "added_cations_1e14_per_cm2": {"Ta": 1.81, "Zr": 5.44}, "method": "Learned potentials made this structure. NEP89 quenched the two films, and PET-MAD relaxed them, and then, with every mass set to 25 u, melted the middle of the stack at 5000 K, held it at 3200 K for 4.5 ps, cooled it to 1400 K in 9 ps and then to 100 K, and relaxed it. r²SCAN at 500 eV (PAW, Γ point, dipole correction) then relaxed it for up to 12 steps, towards 0.12 eV/Å. Atoms tagged 0 stayed where the potentials put them, and those tagged 2 moved as one body. The undoped stacks' and crystalline oxides' values were calculated beforehand in the DFT code, with the same PAW files. A threshold shift is the vacuum step of a blank, which is the same stack with a layer of HfO₂, less this stack's.", "check_against_measurements": "This method missed its check: for six elements, differences between mean shifts were 0.32 V off, where 0.25 was allowed and predicting no change gives 0.44. That supports a large change's direction, and not its size. The other quantities are unchecked. No measured shift was compared for Zr.", "limits": "There is no silicon channel, gate metal or fixed charge, and the layer was put at the interface by hand. The potentials have no explicit long-range electrostatics. PET-MAD's energies favour large dipoles more than r²SCAN's do, so it probably exaggerates differences between layers. The slab's free faces can set its gap. The melt's height is fixed by an assumed volume for each oxide, which the added thickness mostly repeats.", "note": "This is one small glass. Its step scatters from glass to glass by 0.6 to 1.2 V, depending on the layer, so only the mean of many is a prediction. A state's shares are as the DFT code divides it among the atoms, and another division would give other shares.", "zero_of_the_shifts": "The blank only adds HfO₂ to HfO₂, which should shift nothing, yet its vacuum step lies 0.26 ± 0.05 V from that of the stack with no layer, for an unknown cause. So the zero of these shifts is unsure by about that much, and those from the blank were mostly more negative than the measured ones. This layer's mean shift is negative from the blank and positive from the stack with no layer, so the calculation doesn't show which way it moves a threshold.", "threshold_shift_of_all_cells_V": {"mean": -0.126, "standard_error": 0.059, "cells": 127, "mean_from_the_stack_with_no_layer": 0.139}, "r2SCAN": {"vacuum_step_hafnia_less_silica_eV": -0.649, "slab_gap_eV": 3.591, "highest_filled_state_shares": {"Si": 0.0, "O": 0.96, "Hf": 0.04, "Zr": 0.0, "Ta": 0.0}, "lowest_empty_state_shares": {"Si": 0.0, "O": 0.34, "Hf": 0.04, "Zr": 0.12, "Ta": 0.49}, "threshold_shift_V": -0.879, "largest_force_left_eV_per_angstrom": 0.069, "dopants": {"Ta": {"effective_coordination_number": 5.67, "oxygen_bond_angstrom": 1.976, "share_of_its_oxygens_on_Si": 0.1, "share_of_its_oxygens_on_Hf": 0.7}, "Zr": {"effective_coordination_number": 4.84, "oxygen_bond_angstrom": 2.057, "share_of_its_oxygens_on_Si": 0.38, "share_of_its_oxygens_on_Hf": 0.42}}, "Si_O_Si_bridges": 43, "oxygens_on_one_Si": 10, "O_O_bonds": 0}, "structure_from_the_learned_potentials": {"cell_angstrom": [10.5, 10.5, 29.0], "elements": "Si O O O O O O O O O Si O Si O O Si Si Si O O O O Si O O O O O Si O O Si O O O Si Si O O O O O O O O Si O Si O O Si Si Si O Si Si Si Si O O Si O O Si O O O Si O O Si O O O Hf Hf Hf O O Hf Hf O O O O Hf O O O Hf O O Hf O O O Hf O O Hf Hf Hf O Hf O O O O Hf O Hf O O O Hf Hf O O O O Hf O Hf O Hf O O O O Hf O O O O O O O Hf O O O O Hf Hf O Zr O O O Zr O Ta O O O Zr O Ta O O O O O O O Zr Zr O Zr", "tags": "1011111110001011000010010010010011111100010010001011111110001100110001112112111111112222111212121212212112212222211121222121221212221121112112221111111111111111111111111", "positions_angstrom": [[6.555, 4.444, 11.733], [1.604, 3.578, 8.418], [8.706, 1.659, 9.587], [0.592, 2.626, 10.526], [7.694, 5.556, 11.675], [8.143, 9.606, 9.511], [7.121, 0.437, 11.487], [5.516, 4.878, 10.496], [5.574, 9.231, 10.238], [5.848, 6.997, 8.78], [1.526, 3.075, 6.884], [8.261, 9.441, 5.153], [8.138, 1.664, 11.135], [1.726, 1.472, 6.819], [9.806, 6.813, 11.682], [0.245, 7.502, 12.747], [8.939, 3.014, 5.8], [4.393, 4.19, 6.826], [9.164, 0.213, 7.276], [5.529, 4.785, 5.768], [4.357, 1.018, 10.376], [5.599, 0.946, 5.982], [9.341, 0.075, 5.659], [1.658, 0.697, 12.106], [7.541, 5.536, 7.338], [2.897, 3.779, 6.221], [4.106, 2.67, 12.961], [0.413, 10.182, 5.397], [8.28, 0.438, 8.597], [10.326, 9.027, 12.925], [4.138, 5.215, 8.059], [7.196, 8.347, 5.786], [1.148, 5.313, 10.276], [7.545, 8.202, 11.591], [0.521, 10.484, 9.888], [0.438, 1.123, 11.06], [1.485, 9.328, 9.252], [6.045, 4.52, 13.26], [1.435, 9.415, 7.637], [3.192, 10.084, 5.749], [8.231, 4.339, 5.096], [9.531, 1.21, 11.876], [5.116, 2.912, 7.522], [6.744, 0.899, 8.312], [8.425, 6.783, 9.486], [7.1, 5.345, 5.778], [7.702, 2.66, 6.823], [7.386, 6.855, 8.282], [2.954, 9.477, 9.925], [7.171, 6.848, 5.098], [1.571, 3.779, 10.001], [4.782, 5.885, 9.41], [0.648, 2.974, 14.464], [7.316, 3.013, 11.448], [4.406, 10.122, 9.572], [8.334, 6.871, 11.092], [7.079, 9.495, 10.748], [1.708, 10.411, 6.38], [7.702, 8.119, 7.315], [9.097, 1.572, 5.008], [3.034, 3.801, 12.536], [1.607, 3.44, 13.252], [4.488, 10.1, 7.978], [6.295, 1.896, 7.12], [1.755, 7.209, 12.089], [1.098, 7.808, 9.64], [5.653, 8.899, 5.803], [4.717, 10.113, 6.369], [10.487, 3.394, 6.31], [2.905, 3.585, 10.912], [1.928, 6.711, 10.502], [3.506, 6.605, 10.137], [4.72, 6.042, 23.992], [1.032, 5.899, 20.329], [6.254, 4.529, 15.23], [6.159, 9.545, 22.465], [5.111, 2.363, 18.802], [10.109, 4.159, 14.741], [1.534, 9.576, 20.388], [5.29, 9.608, 18.293], [2.144, 7.703, 19.775], [6.429, 3.464, 17.732], [6.343, 2.207, 20.337], [4.027, 4.49, 18.283], [2.278, 6.044, 23.941], [0.908, 2.544, 22.46], [9.971, 9.544, 23.992], [5.044, 0.795, 22.174], [6.437, 9.627, 20.199], [9.992, 4.356, 19.345], [4.062, 0.386, 19.234], [10.293, 7.794, 22.177], [2.27, 0.988, 19.931], [5.045, 7.793, 22.179], [4.866, 10.078, 13.188], [10.294, 4.295, 22.176], [10.142, 9.479, 17.75], [2.278, 2.544, 23.933], [1.905, 5.596, 15.916], [8.824, 4.292, 23.569], [6.162, 2.544, 22.47], [7.097, 7.562, 16.355], [9.971, 6.043, 23.992], [5.098, 6.293, 18.764], [3.997, 8.034, 18.678], [5.044, 4.292, 22.178], [2.32, 0.791, 21.978], [5.91, 6.001, 16.814], [0.91, 6.044, 22.466], [2.278, 9.547, 23.939], [3.572, 4.291, 23.566], [7.529, 2.546, 23.948], [7.572, 4.289, 21.985], [0.94, 8.039, 18.261], [2.576, 4.373, 19.95], [7.92, 7.638, 19.961], [7.572, 0.799, 21.985], [1.015, 2.716, 20.333], [7.571, 7.793, 21.984], [4.719, 9.543, 23.989], [3.572, 0.792, 23.564], [8.803, 2.734, 19.356], [6.158, 6.042, 22.468], [9.0, 9.359, 19.527], [3.573, 7.792, 23.567], [7.529, 9.547, 23.939], [3.547, 6.118, 20.104], [2.322, 4.295, 21.98], [0.721, 10.109, 16.012], [8.824, 7.793, 23.568], [9.972, 2.542, 23.989], [10.293, 0.793, 22.174], [6.669, 7.883, 18.322], [1.412, 4.272, 18.266], [4.72, 2.541, 23.992], [1.572, 2.757, 15.852], [7.484, 3.038, 15.399], [7.79, 0.756, 19.744], [7.529, 6.045, 23.941], [8.908, 0.717, 17.731], [3.585, 2.652, 20.134], [2.322, 7.793, 21.983], [0.909, 9.544, 22.464], [8.825, 0.793, 23.568], [3.647, 10.017, 16.799], [0.912, 10.283, 13.987], [9.056, 7.95, 16.732], [2.354, 8.648, 14.23], [7.922, 6.01, 15.192], [2.684, 6.606, 14.243], [1.265, 0.59, 18.185], [2.302, 0.807, 16.554], [8.98, 6.058, 19.581], [3.435, 2.183, 17.324], [3.369, 5.302, 12.922], [8.158, 2.634, 17.233], [5.964, 9.182, 16.172], [2.808, 4.095, 16.745], [10.487, 1.546, 14.288], [9.388, 4.424, 17.354], [0.362, 6.769, 14.191], [2.785, 0.63, 14.626], [6.429, 0.852, 18.142], [4.238, 4.197, 15.566], [4.46, 7.296, 14.787], [3.772, 0.899, 12.266], [4.239, 9.291, 14.873], [6.308, 6.259, 20.295], [9.844, 5.774, 15.772]]}, "structure_after_r2SCAN": {"cell_angstrom": [10.5, 10.5, 29.0], "elements": "Si O O O O O O O O O Si O Si O O Si Si Si O O O O Si O O O O O Si O O Si O O O Si Si O O O O O O O O Si O Si O O Si Si Si O Si Si Si Si O O Si O O Si O O O Si O O Si O O O Hf Hf Hf O O Hf Hf O O O O Hf O O O Hf O O Hf O O O Hf O O Hf Hf Hf O Hf O O O O Hf O Hf O O O Hf Hf O O O O Hf O Hf O Hf O O O O Hf O O O O O O O Hf O O O O Hf Hf O Zr O O O Zr O Ta O O O Zr O Ta O O O O O O O Zr Zr O Zr", "tags": "1011111110001011000010010010010011111100010010001011111110001100110001112112111111112222111212121212212112212222211121222121221212221121112112221111111111111111111111111", "positions_angstrom": [[6.666, 4.475, 11.746], [1.604, 3.578, 8.418], [8.722, 1.652, 9.588], [0.671, 2.643, 10.542], [7.896, 5.484, 11.579], [8.15, 9.601, 9.501], [7.197, 0.414, 11.498], [5.588, 4.925, 10.527], [5.585, 9.246, 10.239], [5.848, 6.997, 8.78], [1.526, 3.075, 6.884], [8.261, 9.441, 5.153], [8.188, 1.663, 11.15], [1.726, 1.472, 6.819], [9.865, 6.972, 11.679], [0.345, 7.649, 12.713], [8.939, 3.014, 5.8], [4.393, 4.19, 6.826], [9.164, 0.213, 7.276], [5.529, 4.785, 5.768], [4.349, 1.025, 10.369], [5.599, 0.946, 5.982], [9.341, 0.075, 5.659], [1.756, 0.747, 12.085], [7.541, 5.536, 7.338], [2.897, 3.779, 6.221], [4.335, 2.85, 12.831], [0.413, 10.182, 5.397], [8.28, 0.438, 8.597], [10.446, 9.175, 12.937], [4.138, 5.215, 8.059], [7.196, 8.347, 5.786], [1.172, 5.333, 10.311], [7.524, 8.162, 11.572], [0.549, 10.487, 9.908], [0.505, 1.14, 11.071], [1.494, 9.33, 9.249], [6.254, 4.679, 13.294], [1.435, 9.415, 7.637], [3.192, 10.084, 5.749], [8.231, 4.339, 5.096], [9.596, 1.25, 11.884], [5.116, 2.912, 7.522], [6.744, 0.899, 8.312], [8.46, 6.818, 9.457], [7.1, 5.345, 5.778], [7.702, 2.66, 6.823], [7.386, 6.855, 8.282], [2.966, 9.454, 9.904], [7.171, 6.848, 5.098], [1.616, 3.81, 9.997], [4.805, 5.877, 9.415], [0.881, 3.125, 14.416], [7.334, 2.992, 11.477], [4.407, 10.124, 9.578], [8.402, 6.885, 11.066], [7.093, 9.485, 10.745], [1.708, 10.411, 6.38], [7.702, 8.119, 7.315], [9.097, 1.572, 5.008], [3.215, 3.946, 12.431], [1.818, 3.529, 13.168], [4.488, 10.1, 7.978], [6.295, 1.896, 7.12], [1.835, 7.336, 12.029], [1.103, 7.801, 9.591], [5.653, 8.899, 5.803], [4.717, 10.113, 6.369], [10.487, 3.394, 6.31], [3.008, 3.663, 10.821], [1.956, 6.742, 10.475], [3.526, 6.612, 10.106], [5.095, 6.355, 23.943], [1.404, 6.213, 20.28], [6.551, 4.751, 15.268], [6.534, 9.858, 22.417], [5.447, 2.656, 18.764], [10.348, 4.313, 14.683], [1.896, 9.889, 20.338], [5.64, 9.91, 18.225], [2.521, 8.012, 19.742], [6.706, 3.772, 17.623], [6.682, 2.505, 20.277], [4.308, 4.813, 18.216], [2.653, 6.357, 23.892], [1.283, 2.857, 22.412], [10.346, 9.857, 23.943], [5.419, 1.108, 22.126], [6.776, 9.936, 20.131], [10.312, 4.585, 19.303], [4.418, 0.696, 19.165], [10.668, 8.107, 22.129], [2.628, 1.296, 19.878], [5.42, 8.106, 22.13], [5.014, 10.198, 13.123], [10.669, 4.608, 22.127], [10.479, 9.719, 17.75], [2.653, 2.858, 23.885], [2.081, 5.77, 15.831], [9.199, 4.606, 23.52], [6.536, 2.857, 22.422], [7.443, 7.823, 16.322], [10.346, 6.356, 23.943], [5.438, 6.6, 18.72], [4.351, 8.353, 18.635], [5.419, 4.606, 22.129], [2.695, 1.105, 21.93], [6.206, 6.302, 16.78], [1.284, 6.358, 22.417], [2.653, 9.861, 23.89], [3.947, 4.605, 23.518], [7.904, 2.86, 23.899], [7.947, 4.602, 21.936], [1.327, 8.322, 18.227], [2.911, 4.697, 19.898], [8.278, 7.902, 19.913], [7.947, 1.112, 21.936], [1.351, 3.027, 20.277], [7.946, 8.107, 21.935], [5.094, 9.856, 23.941], [3.947, 1.105, 23.515], [9.121, 2.965, 19.318], [6.533, 6.356, 22.419], [9.356, 9.635, 19.531], [3.948, 8.105, 23.519], [7.904, 9.86, 23.89], [3.922, 6.422, 20.073], [2.697, 4.608, 21.931], [1.025, 10.34, 16.018], [9.198, 8.106, 23.519], [10.347, 2.856, 23.94], [10.668, 1.106, 22.125], [7.02, 8.183, 18.274], [1.716, 4.552, 18.222], [5.094, 2.854, 23.944], [1.858, 2.966, 15.779], [7.781, 3.242, 15.359], [8.147, 1.028, 19.715], [7.904, 6.358, 23.892], [9.25, 0.951, 17.691], [3.921, 2.966, 20.081], [2.696, 8.107, 21.935], [1.284, 9.857, 22.415], [9.2, 1.106, 23.52], [3.974, 10.321, 16.727], [1.086, 10.405, 13.992], [9.397, 8.213, 16.723], [2.529, 8.811, 14.192], [8.206, 6.216, 15.194], [2.863, 6.765, 14.159], [1.61, 0.872, 18.144], [2.587, 1.071, 16.488], [9.343, 6.328, 19.525], [3.714, 2.465, 17.28], [3.511, 5.457, 12.805], [8.431, 2.826, 17.187], [6.231, 9.375, 16.084], [3.089, 4.334, 16.709], [10.708, 1.697, 14.274], [9.69, 4.606, 17.326], [0.534, 6.931, 14.148], [2.996, 0.804, 14.533], [6.794, 1.173, 18.059], [4.497, 4.492, 15.523], [4.619, 7.457, 14.717], [3.873, 1.038, 12.297], [4.453, 9.442, 14.837], [6.668, 6.56, 20.241], [10.138, 5.915, 15.742]]}, "run_times": ["melt and quench of 2 cells with the learned potential PET-MAD, 64 runs (169 atoms): 3,575 to 5,745 s each on 4 vCPUs (AMD EPYC).", "r²SCAN relaxation, 128 runs (169 atoms): 101 to 1,097 s each on 16 vCPUs (AMD EPYC, Intel Xeon).", "HSE06 single point, 4 runs (169 atoms): 649 to 826 s each on 16 vCPUs (AMD EPYC, Intel Xeon)."]}